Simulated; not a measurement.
{"formula": "Ba2Pd4InSb3", "space_group": "P-4m2", "property": "relaxed structure and formation energy", "method": {"name": "r²SCAN", "program": "dft", "known_error": "On compounds other than oxides and halides in our tests, it missed measured formation enthalpies by 0.06 eV per atom and volumes by 1.6% on average. Its competing phases and elements may have used any of our builds. Put on one zero, their energies agreed within 0.13 meV per atom in nine of ten, but about one magnetic run in fifty ended in another state."}, "notes": ["A learned potential took the relaxation's first steps, and DFT finished it. No distortion of lower symmetry was looked for, except any that an order of spins or orbitals brings, so the crystal may be unstable against one.", "The values with spin–orbit coupling rest on a further run, with no atom moved. All the others leave it out.", "The hull is built from a list of measured and predicted phases of these elements, in the same method. Most of those were relaxed by a learned potential and then loosely by DFT, which in a few left the potential's cell as it was.", "In our tests the cohesive energies of 22 transition metals missed by 0.4 eV per atom on average, and a compound carries its elements' errors in proportion.", "The states at the Fermi level are averaged over about 0.1 eV.", "A label such as Pd1 counts that element's sites, in the structure's order.", "Our list of phases has no other structure of this formula, so none was compared."], "structure": {"cell": {"a": 4.739, "c": 10.871}, "sites": [["Ba", "2g", 0, 0.5, 0.2432], ["Pd", "1a", 0, 0, 0], ["Pd", "1b", 0.5, 0.5, 0], ["Pd", "2g", 0, 0.5, 0.6274], ["In", "1c", 0.5, 0.5, 0.5], ["Sb", "1d", 0, 0, 0.5], ["Sb", "2g", 0, 0.5, 0.8775]], "relaxed_in": "r²SCAN", "before_relaxation": {"source": "a calculated one from the Alexandria database", "space_group": "P-4m2", "cell": {"a": 4.769, "c": 10.961}, "sites": [["Ba", "2g", 0, 0.5, 0.2427], ["Pd", "1a", 0, 0, 0], ["Pd", "1b", 0.5, 0.5, 0], ["Pd", "2g", 0, 0.5, 0.6289], ["In", "1c", 0.5, 0.5, 0.5], ["Sb", "1d", 0, 0, 0.5], ["Sb", "2g", 0, 0.5, 0.8771]]}}, "values": {"formation_energy_eV_per_atom": -0.85, "energy_above_hull_meV_per_atom": 11, "cohesive_energy_eV_per_atom": 3.9, "band_gap_eV": 0.0, "states_at_fermi_level_per_eV_per_atom": 0.57, "unenhanced_sommerfeld_coefficient_mJ_per_K2_per_mol_of_atoms": 1.34, "density_g_per_cm3": 8.03, "volume_Å3_per_atom": 24.41, "magnetic_order": "none", "formation_energy_with_spin_orbit_eV_per_atom": -0.846, "band_gap_with_spin_orbit_eV": 0.0, "states_at_fermi_level_with_spin_orbit_per_eV_per_atom": 0.57, "dimensions_of_bonding": 3, "is_polar": false, "nearest_neighbours_Å": {"Pd–Sb": 2.72, "Pd–In": 2.74, "Ba–Pd": 3.55}, "neighbours": {"Ba": "8 Pd (4 at 3.55 and 4 at 3.63 Å), 6 Sb (4 at 3.60 and 2 at 3.66 Å) and 2 In at 3.66 Å [1 more Sb at 3.98 Å]", "Pd1 and Pd2": "4 Sb at 2.72 Å, 4 Pd at 3.35 Å and 4 Ba at 3.55 Å", "Pd3": "3 Sb (1 at 2.72 and 2 at 2.74 Å), 2 In at 2.74 Å and 4 Ba at 3.63 Å", "In": "4 Pd at 2.74 Å, 4 Sb at 3.35 Å and 4 Ba at 3.66 Å [distorted cuboctahedron]", "Sb1": "4 Pd at 2.74 Å, 4 In at 3.35 Å and 4 Ba at 3.66 Å [distorted cuboctahedron]", "Sb2": "5 Pd at 2.72 Å and 4 Ba at 3.60 Å [1 more Ba at 3.98 Å]"}, "lowest_mixture_of_other_formulas": [{"formula": "BaPd2Sb2", "space_group": "P4/nmm", "share_of_atoms": 0.472, "formation_energy_eV_per_atom": -0.866, "structure_is_from": "the Materials Project"}, {"formula": "Pd13In9", "space_group": "P-3m1", "share_of_atoms": 0.244, "formation_energy_eV_per_atom": -0.588, "structure_is_by_analogy": true}, {"formula": "Ba3Pd4Sb4", "space_group": "C2/m", "share_of_atoms": 0.183, "formation_energy_eV_per_atom": -0.961, "structure_is_from": "Alexandria"}, {"formula": "Ba5Sb4", "space_group": "Cmce", "share_of_atoms": 0.1, "formation_energy_eV_per_atom": -1.313, "structure_is_from": "the Materials Project"}], "energy_above_that_mixture_meV_per_atom": 11}, "notes_on_the_results": {"notes": ["The formation energy is relative to bcc Ba, fcc Pd (ferromagnetic in r²SCAN, unlike the real metal; the moments lower that metal by about 10 meV per Pd atom), tetragonal In and rhombohedral Sb.", "The relaxed crystal is itself among the listed phases, one from Alexandria.", "No lower state came from starting with parallel or opposed spins."]}, "run_times": {"relaxation_and_ground_state": ["The learned potential PET-MAD, first guess at the structure, which DFT may not use (10 atoms): 14 s on 4 vCPUs (AMD EPYC).", "r²SCAN single point, 8 runs: from 9 s (10 atoms, 128 k-points, light settings) to 40 s (20 atoms, 64 k-points, spin-polarised, light settings) on 4 vCPUs (AMD EPYC), summing to 2.5 min.", "r²SCAN single point, 2 runs (20 atoms, 64 k-points, spin-polarised, light settings): 22 to 29 s each on 16 vCPUs (AMD EPYC).", "r²SCAN relaxation (10 atoms, 192 k-points, 5 steps): 14 s on 16 vCPUs (AMD EPYC).", "r²SCAN single point with band energies (10 atoms, 196 k-points, bands at 93 k-points): 15 s on 16 vCPUs (AMD EPYC).", "r²SCAN single point with density of states (10 atoms, 72 k-points, 576-point k-mesh for the density of states): 29 s on 4 vCPUs (AMD EPYC).", "r²SCAN+SOC single point with density of states (10 atoms, 72 k-points, 576-point k-mesh for the density of states): 37 s on 16 vCPUs (AMD EPYC).", "Together these used 44 vCPU-minutes."]}}